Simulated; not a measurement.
{"formula": "Zr3Co7Cu2", "space_group": "R-3m", "property": "Bader charges", "method": {"name": "r²SCAN, with Bader's analysis of the density", "program": "our DFT code", "known_error": "In our tests on over 100 crystals, our DFT code's and VASP's mean charges of an element differed by 0.01 e in the median, and by about 0.3 e at most, in perchlorates, where our DFT code's match a calculation with all the electrons."}, "notes": ["Sites are numbered by element in the order of the structure's list, and are given only where an element's atoms differ by 0.05 e or more.", "A Bader charge is not an oxidation state: in a salt it's usually smaller, and in an alloy it also counts how the atoms share the space.", "Our own script averages the atoms' charges, and gives any maximum of the density on a bond between two like atoms of a non-metal or metalloid to those atoms.", "Electrons between the atoms, as in an electride, count as an atom's unless the density has a maximum there.", "The remaining notes are on the crystal's structure and ground state.", "r²SCAN puts the magnetic metals Cr, Fe and Co too low in energy beside many of their compounds, so one that has been made can seem unstable, most of all where that element is among its competing phases.", "r²SCAN can give a metal moments that are too large, or that the real one lacks, and can choose the wrong order."], "structure": {"cell": {"a": 4.771, "c": 24.684}, "sites": [["Zr", "3a", 0, 0, 0], ["Zr", "6c", 0, 0, 0.1381], ["Co", "3b", 0, 0, 0.5], ["Co", "18h", 0.1659, 0.8341, 0.2506], ["Cu", "6c", 0, 0, 0.3336]], "relaxed_in": "r²SCAN", "starting_structure": "a calculated one from the Alexandria database"}, "values": {"mean_charges_e": {"Zr": 1.53, "Co": -0.52, "Cu": -0.47}, "charges_of_unlike_sites_e": {"Zr1": 1.68, "Zr2": 1.45, "Co1": -0.69, "Co2": -0.49}, "mean_basin_volumes_Å3": {"Zr": 13.8, "Co": 13.6, "Cu": 12.9}}, "ground_state": {"method": "r²SCAN", "program": "our DFT code", "energy_above_hull_meV_per_atom": 60, "magnetic_order": "ferrimagnetic"}, "run_times": {"this_property": ["Our DFT code, r²SCAN single point with Bader charges (12 atoms, 578 k-points, spin-polarised): 29 s on 16 vCPUs (AMD EPYC)."]}}